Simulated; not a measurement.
{"formula": "Mg5Te4Se", "space_group": "P3m1", "property": "surface energy and band edges", "of": {"face": "(1 0 -1 0)", "terminations": ["Mg5Te5, with Mg5Te3Se2 at 1.30 Å beneath it as cut", "Mg5Te3Se2, with Mg5Te5 at 1.30 Å beneath it as cut"]}, "method": {"name": "r²SCAN+rVV10 on a slab, with HSE06 for the band edges that are marked so", "program": "dft", "known_error": "In our tests on ten faces, ionisation energies were on average 0.4 eV off in HSE06 and 0.8 in r²SCAN, and up to 1.1 and 1.7 too low (MgO), and seven faces' affinities 0.3 and 0.4 eV off on average, and up to 0.9 and 1.2; the surface energy is untested."}, "notes": ["The band edges are the crystal's own, and leave out the face's states in the gap, which either side may hold.", "The cut breaks 4.9 Mg–Te (2.77 Å) and 1.2 Mg–Se (2.67 Å) bonds per nm², for the two new faces together.", "The slab's two sides differ, so its energy and stress are their means, and any pair of numbers is in the order of the terminations.", "The slab is bare and stoichiometric. A learned potential (PET-OMat) chose its cut and starting positions, from which r²SCAN+rVV10 relaxed it, with its middle held. A reconstruction may have been missed.", "The remaining notes are on the crystal's structure and ground state.", "The gap in r²SCAN+rVV10 is typically 20 to 30% too narrow, by our tests.", "With spin–orbit coupling a gap in r²SCAN+rVV10 is usually too narrow, so it needn't be nearer the real one than the gap without."], "caution": "Some of these results are doubtful; see the notes after them.", "structure": {"cell": {"a": 4.49, "c": 36.491}, "sites": [["Mg", "1a", 0, 0, 0], ["Mg", "1a", 0, 0, 0.1911], ["Mg", "1a", 0, 0, 0.3821], ["Mg", "1a", 0, 0, 0.5881], ["Mg", "1a", 0, 0, 0.794], ["Mg", "1b", "1/3", "2/3", 0.0878], ["Mg", "1b", "1/3", "2/3", 0.2788], ["Mg", "1b", "1/3", "2/3", 0.4851], ["Mg", "1b", "1/3", "2/3", 0.691], ["Mg", "1b", "1/3", "2/3", 0.897], ["Te", "1a", 0, 0, 0.1145], ["Te", "1a", 0, 0, 0.3056], ["Te", "1a", 0, 0, 0.5115], ["Te", "1a", 0, 0, 0.7175], ["Te", "1a", 0, 0, 0.9234], ["Te", "1b", "1/3", "2/3", 0.4085], ["Te", "1b", "1/3", "2/3", 0.6145], ["Te", "1b", "1/3", "2/3", 0.8205], ["Se", "1b", "1/3", "2/3", 0.0175], ["Se", "1b", "1/3", "2/3", 0.2086]], "relaxed_in": "r²SCAN+rVV10", "starting_structure": "a calculated one from the Alexandria database", "slab": {"atoms": 100, "thickness_A": 19.4, "surface_cell": {"a": 4.49, "b": 36.49, "gamma": 90.0}}}, "values": {"mean_surface_energy_J_per_m2": 0.43, "ionisation_energy_eV": [6.2, 5.9], "electron_affinity_eV": [3.76, 3.47], "ionisation_energy_hse06_eV": [6.42, 6.14], "electron_affinity_hse06_eV": [3.71, 3.42], "filled_surface_states_above_valence_top_eV": 0.21, "mean_tensile_surface_stress_averaged_over_directions_N_per_m": 0.1, "outer_atoms_move_out_from_slab_middle_A": [{"Mg": {"least": -0.9, "greatest": -0.54}, "Te": 0.27}, {"Mg": {"least": -0.69, "greatest": -0.49}, "Te": 0.35, "Se": -0.38}]}, "ground_state": {"method": "r²SCAN+rVV10", "program": "dft", "energy_above_hull_meV_per_atom": 19, "magnetic_order": "none"}, "notes_on_the_results": {"notes": ["Relaxing moves Mg atoms by up to 1.1 Å, so the values are of a face that has rearranged, and may no longer end as it was cut.", "The values leave out spin–orbit coupling, which takes the crystal's gap from 2.44 to 2.18 eV, and can move both band edges."]}, "run_times": {"this_property": ["The learned potential PET-OMat, first guess at the structure, which DFT may not use (20 atoms): 14 s on 4 vCPUs (Intel Xeon).", "The learned potential PET-OMat, screening and relaxations of candidate slabs, 4 runs (at most 128 atoms): from 47 s (1 face) to 6.0 min (15 faces) on 16 vCPUs, summing to 13 min.", "r²SCAN+rVV10 relaxation in a fixed cell, 4 runs (cell with vacuum): from 70 s (60 atoms, 4 k-points, 4 steps) to 6.5 min (160 atoms, 3 k-points, 5 steps) on 16 vCPUs (AMD EPYC), summing to 14 min.", "r²SCAN+rVV10 single point, 13 runs: from 45 s (60 atoms, 3 k-points, cell with vacuum) to 9.8 min (100 atoms, 26 k-points, cell with vacuum) on 16 vCPUs (AMD EPYC), summing to 44 min.", "r²SCAN+rVV10 single point, 4 runs (20 atoms): from 59 s to 67 s (both of those: 35 k-points) on 4 vCPUs (AMD EPYC), summing to 4.1 min.", "r²SCAN+rVV10 single point with band energies, 2 runs (cell with vacuum): 8.7 min (100 atoms, 5 k-points, bands at 15 k-points) and 16 min (160 atoms, 3 k-points, bands at 11 k-points) on 16 vCPUs (AMD EPYC).", "r²SCAN+rVV10 single point with band energies (20 atoms, 25 k-points, bands at 1 k-point): 22 s on 4 vCPUs (AMD EPYC).", "HSE06 single point (20 atoms, 25 k-points): 43 s on 16 vCPUs (AMD EPYC).", "HSE06 single point, out of memory (100 atoms, 2 k-points, cell with vacuum): 11 s on 16 vCPUs (AMD EPYC).", "HSE06 single point (60 atoms, 3 k-points, cell with vacuum): 34 min on 32 vCPUs (AMD EPYC).", "Together these used 44 vCPU-hours.", "These runs were for 4 cuts of its faces together."]}}